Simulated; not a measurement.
{"formula": "BaMnTcO6", "space_group": "P312", "property": "magnetic ground state among collinear orders", "method": {"name": "r²SCAN+U (U = 1.7 eV on Mn)", "program": "dft", "known_error": "On oxides and halides with a U in our tests, it told rightly whether a magnet has a net moment or is an antiferromagnet in 158 of 184, missed measured ordered moments by 0.3 μB on average, and gave an order to 10 of 11 that really have none. Its competing phases and elements may have used any of our builds. Put on one zero, their energies agreed within 0.13 meV per atom in nine of ten, but about one magnetic run in fifty ended in another state."}, "notes": ["The moments are spins alone, and a site's is that within a sphere whose radius is about 0.4 of its atom's shortest bond. That holds only a third to three quarters of a 4d or 5d ion's spin."], "caution": "Some of these results are doubtful; see the notes after them.", "structure": {"cell": {"a": 5.116, "c": 5.662}, "sites": [["Ba", "1a", 0, 0, 0], ["Mn", "1d", "1/3", "2/3", 0.5], ["Tc", "1f", "2/3", "1/3", 0.5], ["O", "6l", 0.4003, -0.0016, 0.6914]], "relaxed_in": "r²SCAN+U (U = 1.7 eV on Mn)", "starting_structure": "a calculated one from the Alexandria database"}, "values": {"magnetic_order": "antiferromagnetic", "kind_of_order_is_decided_in_this_method": false, "net_moment_μB_per_formula_unit": 0.0, "site_moments_μB": {"Mn": [2.64, -2.64], "Tc": [0.6, -0.6]}, "list_of_orders": [{"order": "the ground state's order (spins opposed in none of the Mn–Tc pairs at 2.95 Å and all of the Mn–Mn pairs at 5.66 Å)", "energy_meV_per_magnetic_atom": -0.7}, {"order": "spins opposed in none of the Mn–Tc pairs at 2.95 Å and half of the Mn–Mn pairs at 5.66 Å", "energy_meV_per_magnetic_atom": -0.4}, {"order": "parallel spins", "energy_meV_per_magnetic_atom": 0}, {"order": "spins opposed in all of the Mn–Tc pairs at 2.95 Å and all of the Mn–Mn pairs at 5.66 Å", "energy_meV_per_magnetic_atom": 43}, {"order": "Mn opposed to Tc (spins opposed in all of the Mn–Tc pairs at 2.95 Å and none of the Mn–Mn pairs at 5.66 Å)", "energy_meV_per_magnetic_atom": 43}]}, "ground_state": {"method": "r²SCAN+U", "program": "dft", "energy_above_hull_meV_per_atom": 68}, "notes_on_the_results": {"notes": ["By their coarse meshes of k-points, the list's energies can be several meV off.", "The magnetic order is undecided, since the lowest states are too close to rank with confidence. One of them has a net moment of 4.0 μB per formula unit, and the values are for another. Spins are parallel out to 5.12 Å, and opposed in all of the Mn–Mn pairs at 5.66 Å and in all of the Tc–Tc pairs at 5.66 Å. The spins form alternating (001) layers, 5.7 Å apart.", "This is the lowest state found from 13 collinear starts. The list's distances and energies, per Mn or Tc atom, are from rougher runs with fewer k-points, on the structure relaxed from parallel spins. With the full k-points, and relaxed only where that promised a gain, this state lies 0.7 meV per Mn or Tc atom below parallel spins. Relaxing this order promised next to no gain, so its structure is the one to which the parallel start relaxed. The gap depends on the order: in r²SCAN+U and on the same k-points, another state, with a net moment of 4.0 μB per formula unit, has a gap that is 0.14 eV narrower. The list leaves out further states, from +4.3 up.", "The crystal has moments on Tc, which has no U, and in our tests on such compounds the gap in r²SCAN+U was typically a third of HSE06's."]}}